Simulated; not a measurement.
{"formula": "Pt5Sn", "space_group": "R32", "property": "electric field gradients and quadrupole couplings", "method": {"name": "r²SCAN", "program": "dft", "known_error": "These runs use's own PAW data, which differ from the ground state's."}, "notes": ["The gradients are for atoms at rest. Vzz is the tensor's principal value of largest size. A site's number counts its element's sites in the structure's order.", "Spin–orbit coupling is left out, which can move the gradients at and beside Pt and Sn. In our tests it moved some heavy elements' by next to nothing, and Bi's in Bi₂Se₃ by over half."], "caution": "Some of these results are doubtful; see the notes after them.", "values": {"sites": {"Pt1": {"Vzz_1e21_V_per_m2": -0.85, "asymmetry": 0.0, "Vzz_axis": "along c"}, "Pt2": {"Vzz_1e21_V_per_m2": 8.89, "asymmetry": 0.83, "Vzz_axis": "at 70° to its shortest bond (to Pt)"}, "Sn": {"Vzz_1e21_V_per_m2": 7.99, "asymmetry": 0.0}}}, "structure": {"cell": {"a": 4.839, "c": 14.212}, "sites": [["Pt", "6c", 0, 0, 0.1674], ["Pt", "9d", 0.6695, 0, 0], ["Sn", "3b", 0, 0, 0.5]], "relaxed_in": "r²SCAN", "starting_structure": "a calculated one from the Alexandria database"}, "ground_state": {"method": "r²SCAN", "program": "dft", "energy_above_hull_meV_per_atom": 69, "magnetic_order": "none"}, "notes_on_the_results": {"notes": ["By Löwdin's projections in the DFT code, Pt1's d orbitals hold 9.10 electrons, and dxy + dx²−y² − (dxz + dyz)/2 − dz² is +0.01, with z along the axis of Vzz; Pt2's d orbitals hold 9.01 electrons, and dxy + dx²−y² − (dxz + dyz)/2 − dz² is −0.02, with z along the axis of Vzz. These counts move charge from anions to cations, so they compare only between sites with like neighbours, and to about 0.03 electron. A positive imbalance makes Vzz more positive, but uneven p orbitals, which aren't counted, often outweigh it.", "The gradient at Pt1 and Pt2 is what is left of large parts that cancel.", "At Sn, a coarser mesh of k-points may change the gradient by up to a quarter, or by 0.04 × 10²¹ V/m² where it is small.", "We haven't compared a gradient at Pt1 and Pt2 with measurement, so the known error doesn't cover it.", "Where the asymmetry is near 1, Vzz's sign and axis say little.", "The remaining notes are on the crystal's structure and ground state.", "Another structure of this formula, one from Alexandria in space group Cmmm, lies 40 meV per atom below the crystal."]}, "run_times": {"this_property": ["r²SCAN single point with electric field gradients (6 atoms, 17×17×17 k-mesh): 66 s on 4 vCPUs (Intel Xeon).", "r²SCAN single point with electric field gradients on a coarser k-mesh as a check (6 atoms, 13×13×13 k-mesh): 49 s on 4 vCPUs (Intel Xeon).", "r²SCAN single point (6 atoms, 1,024 k-points): 72 s on 4 vCPUs (Intel Xeon).", "Together these used 12 vCPU-minutes."]}}